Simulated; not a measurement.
{"fragment": "CH3CH2CH2CH3", "formula": "C4H10", "face": "HfSi(210)", "about": "Part of a network of reactions for the thermal atomic layer deposition of HfSi on itself. The slab was cut from the crystal at rev-vdW-DF2's lattice (a = 6.878, b = 3.778, c = 5.234 Å), and is 6.0 Å thick, with its lowest 42% of atoms held and Si outermost. In rev-vdW-DF2 it had the lowest surface energy of 39 endings of 9 low-index faces that aren't polar, each in its smallest cell, at chemical potentials midway between those of the film's equilibria with its two neighbouring solids. In rev-vdW-DF2's tests of this slab with Cl, CO and an adatom, a finer k-mesh than the energies' moved an energy of adsorption by up to 0.004 eV (0.2%), a wider cell (where the site was the same) by 0.009 eV (0.5%), and more held layers by 0.07 eV (4.1%), where the percentages are of those energies' mean size.", "method": "Plane-wave PAW DFT. rev-vdW-DF2 made the structures and vibrations, from starts that learned potentials proposed, and r²SCAN+rVV10, optB88-vdW and RPBE are single points on those structures. optB88-vdW is close kin to rev-vdW-DF2, so their agreement shows little, and RPBE has no dispersion, so it binds large fragments too weakly. A star marks what is adsorbed. Each fragment is alone in its cell on a clean face, where a film that grows is crowded and rough. Energies are electronic, with no zero-point energy unless they say so. The slab is Hf24Si24, with its lowest 20 atoms held, in a cell of 1.07 nm² by 22.5 Å, with a dipole correction. Its k-mesh is 2×2 shifted for structures and 3×3 for energies, which are extrapolated from a Gaussian smearing of 0.2 eV. Each energy had a search for lower electronic states. rev-vdW-DF2's also tested for a magnet, and the other methods have spin only where it found one. Free molecules and solids were relaxed in rev-vdW-DF2 too, in cells and meshes of their own, and each method has one cutoff for them and the slab. Atoms count as bonded within 1.22 times the sum of their covalent radii plus 0.1 Å, and hollows of different stacking aren't told apart. Wavenumbers are with the slab held still, so by the reduced mass the stretch of a bond to one of its atoms is too low, by up to about half where that atom is much the lighter.", "search": "The learned potential PET-MAD relaxed 112 starts, which were made by docking it at random sites. It then tried 64 changes to the lowest. Another learned potential relaxed 144 more starts. DFT relaxed 5 of the proposed structures.", "known_errors": ["Against 9 binding energies of H, O and small molecules on Ru, Rh and Ir, derived from measurements, the mean absolute error was 0.33 eV (29% of the mean size) in rev-vdW-DF2, 0.49 (43%) in r²SCAN+rVV10, 0.33 (29%) in optB88-vdW and 0.29 (25%) in RPBE. In rev-vdW-DF2, all of them were too strong. RPBE's error is mostly that of NH₃ and two alkanes, which it binds too weakly or not at all. In rev-vdW-DF2, 7 differences between them of over 0.2 eV (0.61 on average) were 25% off, and 100% had the right sign. So rev-vdW-DF2 missed our pass mark (0.2 eV and 25%, with differences under 50% off and 85% right in sign). Trends between faces are barely tested. No measured case had a halogen, a precursor or a large ligand, or was on Mo or a compound.", "A random 75 early fragments were searched again, about three times as hard and from another seed. In rev-vdW-DF2 that found a state over 0.1 eV lower (3% of a mean formation energy) in 6 of them, by at most 0.8 eV. The larger ones among them had had about 50 to 65 starts on PET-MAD, where later ones have 112."], "adsorption_energy_eV": {"reaction": "CH3CH2CH2CH3(g) → CH3CH2CH2CH3*", "rev-vdW-DF2": -0.55, "r²SCAN+rVV10": -0.6, "optB88-vdW": -0.61, "RPBE": 0.18, "range": "0.79 eV, 163% of their mean size (0.06 eV without RPBE)", "signs": "differ, but only by RPBE's"}, "formation_energy_eV": {"reaction": "4 CH4(g) → CH3CH2CH2CH3* + 3 H2(g)", "rev-vdW-DF2": 1.41, "r²SCAN+rVV10": 1.61, "optB88-vdW": 1.34, "RPBE": 2.56, "range": "1.22 eV, 71% of their mean size (0.27 eV without RPBE)", "signs": "agree"}, "desorption": {"about": "Whole, by detailed balance with an ideal gas, assuming that every collision sticks with no barrier, on 15 sites a nm². It may react sooner. The adsorbate's atoms vibrate harmonically on a rigid slab, with imaginary modes and those under 50 cm⁻¹ raised to that, which understates the entropy of what is loosely bound.", "°C": [200, 300, 400], "rev-vdW-DF2_zero_point_change_on_adsorbing_eV": 0.01, "free_energy_of_adsorption_at_10_Pa_eV": {"rev-vdW-DF2": [0.62, 0.85, 1.08], "r²SCAN+rVV10": [0.56, 0.8, 1.03], "optB88-vdW": [0.55, 0.78, 1.01]}, "log10_rate_constant_per_s": {"rev-vdW-DF2": [10.6, 11.5, 12.0], "r²SCAN+rVV10": [10.0, 11.0, 11.6], "optB88-vdW": [9.9, 10.9, 11.5], "range": [0.7, 0.6, 0.5]}, "unbound_at_this_structure_or_too_weakly_bound_for_a_rate_in": ["RPBE"]}, "in_rev-vdW-DF2": {"bonded": "C to 1 Hf; H to 1 Hf", "bonds_to_the_slab_Å": {"C5–Hf(s)": [2.85], "H7–Hf(s)": [2.34]}, "own_bonds_Å": {"C1–C5": 1.53, "C5–C8": 1.53, "C8–C11": 1.53}, "bader_charge_e": -0.07, "bader_charges_e": {"C1": 0.03, "C5": -0.01, "C8": 0.06, "C11": 0.02}, "work_function_eV": {"clean": 4.4, "with_it": 3.96}, "d_band_centre_of_the_bonded_atoms_when_clean_eV": 1.36, "largest_move_of_a_slab_atom_Å": 0.08, "wavenumbers_cm-1": "23 44 53 76 109 126 146 212 244 344 445 744 809 849 934 949 961 1051 1123 1172 1219 1233 1272 1317 1358 1364 1424 1440 1442 1450 1454 1486 2691 2768 2909 2928 2942 2944 2994 3007 3010 3015", "poses_and_their_eV_above_it_on_the_structures_mesh": [["C to 1 Hf; H to 1 Hf", 0.0], ["H to 1 Hf", 0.02], ["no bond to the slab", 0.02]], "structure_Å": "C1 0.00 0.00 3.45; H2 -0.14 -0.97 2.96; H3 0.75 -0.13 4.25; H4 -0.95 0.28 3.93; C5 0.46 1.07 2.46; H6 1.41 0.71 1.98; H7 -0.35 1.18 1.69; C8 0.72 2.45 3.07; H9 1.22 3.08 2.31; H10 1.43 2.35 3.90; C11 -0.56 3.15 3.54; H12 -1.28 3.25 2.71; H13 -1.06 2.59 4.35; H14 -0.34 4.16 3.91; Hf(s) 0.71 0.74 -0.35"}, "run_times": ["a search for a fragment's poses with the learned potential PET-MAD (62 atoms): 571 s on 16 vCPUs (Intel Xeon).", "relaxations with a learned potential, and not DFT (62 atoms): 25 s on one shared H100.", "rev-vdW-DF2 relaxation of a slab, 6 runs (48 to 62 atoms): 69 to 201 s each on 16 vCPUs (AMD EPYC, Intel Xeon).", "rev-vdW-DF2 single point on a slab, with a search for lower electronic states, 4 runs (48 to 62 atoms): 25 to 394 s each on 16 vCPUs (Intel Xeon).", "r²SCAN+rVV10 single point on a slab, with a search for lower electronic states, 2 runs (48 to 62 atoms): 90 to 129 s each on 16 vCPUs (AMD EPYC).", "optB88-vdW single point on a slab, with a search for lower electronic states, 2 runs (48 to 62 atoms): 50 to 55 s each on 16 vCPUs (AMD EPYC).", "RPBE single point on a slab, with a search for lower electronic states, 2 runs (48 to 62 atoms): 24 to 57 s each on 16 vCPUs (AMD EPYC, Intel Xeon).", "rev-vdW-DF2 force constants of an adsorbate by finite differences in the DFT code, 3 runs (62 atoms): 276 to 688 s each on 16 vCPUs (AMD EPYC)."]}